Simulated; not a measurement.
{"material": "I-42m Zr₃GeO₈(001) on Fm-3m TaC(100)", "what": "A dielectric film's permittivity, and the inverse capacitance of its ideal interface, calculated in r²SCAN+rVV10", "check_against_measurements": "The interface capacitance from this method failed its check against measurements, so it is only an ideal, abrupt interface's and shouldn't be taken for a real device's. On six measured capacitors it did worse than guessing, being about 60 m²/F too low for two of amorphous Al₂O₃, for which sapphire stood in, and from 7 too low to 9 too high for the others. The permittivities were far better than guessing, but also missed the bars that were set beforehand: the static one through a few crystals with soft modes, and the electronic one narrowly.", "cell": {"method": "Both lattices are from r²SCAN+rVV10 in VASP, and the electrode is strained to fit the film. This is the pair's smallest fit, whose faces needn't be those that would grow. The learned potential PET-MAD, with D3's dispersion, relaxed 32 placings and chose the endings and how the two lie. r²SCAN+rVV10 in our DFT code then relaxed the stack to 0.01 eV/Å, within any symmetry that it nearly had, and with the electrode's last 3 Å held where that potential left it. The DFT runs have no spin. It wasn't searched for unstable modes, and nothing tests whether the two would react.", "film": {"bulk_lattice_lengths_A": [5.009, 5.009, 10.454], "atoms": 120, "thickness_between_outer_atoms_A": 25.2, "plane_at_the_interface_before_relaxing": "4 O"}, "electrode": {"bulk_lattice_lengths_A": [4.455, 4.455, 4.455], "atoms": 50, "thickness_between_outer_atoms_A": 9.1, "plane_at_the_interface_before_relaxing": "5 Ta and 5 C", "strain_in_the_plane": "+0.5% and +0.5%"}, "shortest_distance_across": "2.09 Å, from the electrode's Ta to the film's O"}, "definitions": "The permittivity is along the film's normal. For a film of thickness t, 1/C per area is t/(ε ε₀) plus this one interface's inverse capacitance, and a capacitor's other interface adds its own. t counts from where the film would begin if all its atoms had the density of its middle, and each Å by which that plane is moved into the film adds 11.29/ε m²/F. A negative value only means that the film acts thinner than t. The added oxide thickness is the same quantity in Å of SiO₂. The electrode's imperfect screening is included. A small part of that, the Fermi level's rise within its bands, was worked out from its levels outside the program. Here t counts from 1.43 Å above the electrode's highest atom. Our DFT code's own output counts t from the input's dielectric_boundary, midway between the two sides, and lacks that small part, so it prints another value.", "with_relaxed_ions": {"method": "r²SCAN+rVV10, on 4×4 k-points with 0.15 eV of Gaussian smearing. A charged sheet over the film draws in 3×10¹² electrons per cm², and the values come from a straight line through the potential's change in the film. The ions relax in its field, at 0 K, with the film free along its normal and in shear but clamped in its plane. Constant forces cancel those that the first relaxation left.", "program": "Our DFT code (PAW, 500 eV)", "known_error": "The permittivity was a median of 4% from measurements at room temperature, on 39 crystals, but four of the five measured above 30 came out 18 to 110% too high. The inverse capacitance failed its check, and in trials on about 40 stacks a thicker film, a tighter relaxation or an electrode's finer k-mesh moved it by up to 0.8 m²/F, but for one that then fell into another structure.", "errors_from_the_lines_bend_and_any_leak_alone": {"permittivity": 0.1, "inverse_capacitance_m2_per_F": 0.08}, "static_permittivity": 15.7, "inverse_interface_capacitance_m2_per_F": -0.5, "added_oxide_thickness_A": -0.2}, "with_frozen_ions": {"method": "r²SCAN+rVV10, on 4×4 k-points with 0.15 eV of Gaussian smearing. A charged sheet over the film draws in 3×10¹² electrons per cm², and the values come from a straight line through the potential's change in the film. The ions are frozen.", "program": "Our DFT code (PAW, 500 eV)", "known_error": "The permittivity was 5% too high on average, against 36 measured crystals. This inverse capacitance wasn't compared with measurements. A k-mesh twice as fine moved it by up to 0.3 m²/F on ten electrodes. VASP repeated it within 0.5 on five of the six stacks that had a value in both codes.", "errors_from_the_lines_bend_and_any_leak_alone": {"permittivity": 0.009, "inverse_capacitance_m2_per_F": 0.06}, "electronic_permittivity": 4.55, "inverse_interface_capacitance_m2_per_F": -0.7, "added_oxide_thickness_A": -0.2}, "bulk_crystal": {"method": "The dielectric response of the film's bulk crystal in r²SCAN+rVV10, along the film's normal, at 0 K and in a fixed cell", "program": "our DFT code", "known_error": "Against measurements, the electronic value was 5% too high on average (41 crystals). The static one was a median of 5% off (43), but up to 60% too high where a mode is soft, and over three times too high in rutile.", "pressure_at_this_lattice_GPa": -0.3, "static_permittivity": 15.7, "electronic_permittivity": 4.56}, "structure": {"about": "As relaxed above. The first 120 atoms are the film's.", "cell_in_the_plane_A": [[5.009, 5.009], [-5.009, 5.009]], "symbols": "O O Zr Ge O O O O Zr Zr O O O O Zr Ge O O O O Zr Zr O O O O Zr Ge O O O O Zr Zr O O O O Zr Ge O O O O Zr Zr O O O O Zr Ge O O O O Zr Zr O O O O Zr Ge O O O O Zr Zr O O O O Zr Ge O O O O Zr Zr O O O O Zr Ge O O O O Zr Zr O O O O Zr Ge O O O O Zr Zr O O O O Zr Ge O O O O Zr Zr O O Ta C Ta C Ta C Ta C Ta C Ta C Ta C Ta C Ta C Ta C Ta C Ta C Ta C Ta C Ta C Ta C Ta C Ta C Ta C Ta C Ta C Ta C Ta C Ta C Ta C", "positions_A": "1.17 1.16 42.23; 3.84 3.84 42.23; 2.50 2.50 41.30; 5.01 5.01 41.53; 1.08 3.93 40.56; -1.08 6.09 40.56; 3.46 3.46 39.62; 1.55 1.54 39.62; 2.50 5.01 38.74; 0.00 7.51 38.74; 0.98 4.03 37.82; -0.98 5.99 37.82; 3.58 3.58 37.03; 1.43 1.43 37.03; 0.00 0.00 36.12; 2.50 2.50 36.11; -1.43 6.44 35.19; 1.43 3.58 35.19; 0.98 0.98 34.44; 4.03 4.02 34.44; 0.00 2.50 33.50; -2.50 5.01 33.50; -1.52 6.53 32.55; 1.52 3.49 32.55; 1.07 1.07 31.82; 3.94 3.94 31.82; 2.50 2.50 30.89; 0.00 0.00 30.89; 1.07 3.94 29.95; -1.07 6.08 29.95; 3.49 3.49 29.22; 1.52 1.52 29.22; -2.50 5.01 28.27; 0.00 2.50 28.28; 0.99 4.02 27.32; -0.99 6.00 27.32; 3.57 3.57 26.59; 1.44 1.44 26.59; 0.00 0.00 25.66; 2.50 2.50 25.66; -1.44 6.45 24.71; 1.44 3.57 24.71; 0.98 0.98 23.98; 4.03 4.03 23.98; 0.00 2.52 23.06; -2.49 5.04 23.04; -1.48 6.53 22.05; 1.48 3.49 22.05; -3.85 6.07 21.36; 3.85 3.95 21.36; -2.50 7.51 20.30; -5.01 5.01 20.58; 1.02 3.96 19.48; -1.02 6.05 19.48; 3.35 3.50 18.54; -3.35 6.51 18.54; -1.77 5.11 17.65; -0.20 1.98 17.88; -0.03 3.79 16.99; 0.03 6.23 16.99; 1.17 6.17 42.23; -1.16 3.84 42.23; 2.50 7.51 41.30; 0.00 5.01 41.53; 1.08 8.94 40.56; 3.93 6.09 40.56; -1.54 3.46 39.63; 1.55 6.55 39.63; -2.50 5.01 38.74; 0.00 2.50 38.74; -4.03 4.03 37.82; -0.98 0.98 37.82; -1.43 3.58 37.03; 1.43 6.44 37.03; 0.00 5.01 36.12; 2.50 7.51 36.11; 3.58 6.44 35.19; 1.43 8.58 35.19; 0.98 5.99 34.45; -0.98 4.02 34.45; 0.00 7.51 33.50; 2.50 5.01 33.50; -1.52 1.52 32.56; -3.49 3.49 32.56; 1.07 6.08 31.82; -1.07 3.94 31.82; -2.50 2.50 30.89; 0.00 5.01 30.89; -3.94 3.94 29.96; -1.07 1.07 29.96; -1.52 3.49 29.22; 1.52 6.53 29.22; 2.50 5.01 28.27; 0.00 7.51 28.28; 0.98 9.04 27.33; 4.03 5.99 27.33; -1.44 3.57 26.60; 1.44 6.44 26.60; 0.00 5.01 25.67; -2.50 2.50 25.67; 3.58 6.45 24.75; 1.43 8.58 24.75; 0.99 5.98 24.01; -0.98 4.03 24.01; 0.00 7.50 23.06; 2.49 4.98 23.04; -1.50 1.50 22.13; 1.50 8.51 22.13; 1.09 6.07 21.39; -1.09 3.95 21.39; 2.50 7.51 20.44; 0.00 5.01 20.50; 0.94 8.87 19.64; -0.94 1.15 19.64; -1.59 3.42 18.77; 1.59 6.60 18.77; 1.77 4.90 17.65; 0.20 8.04 17.88; -3.59 4.42 17.03; 3.59 5.60 17.03; -3.51 4.51 6.22; 2.50 7.51 6.00; 2.50 7.51 8.35; 0.50 6.51 8.27; -3.51 4.50 10.51; 2.50 7.51 10.54; 2.50 7.51 12.77; -3.50 4.52 12.73; -3.55 4.48 14.94; -2.50 2.50 15.03; -0.50 3.51 6.22; 0.50 1.50 6.00; 0.50 1.50 8.35; 3.51 5.51 8.27; -0.50 3.51 10.53; 0.51 1.50 10.55; 0.44 1.50 12.78; -0.47 3.51 12.73; -0.53 3.51 14.90; 0.53 1.53 15.08; 0.50 6.51 6.22; 1.50 4.51 6.00; 1.50 4.51 8.35; -0.50 3.51 8.27; 0.50 6.51 10.53; 1.51 4.50 10.55; 1.54 4.57 12.78; 0.47 6.50 12.73; 0.53 6.51 14.90; 1.56 4.52 15.05; 3.51 5.51 6.22; -0.50 8.51 6.00; -0.50 8.51 8.35; -2.50 7.51 8.27; 3.51 5.51 10.51; -0.51 8.51 10.55; -0.44 8.51 12.78; 3.50 5.50 12.73; 3.55 5.53 14.94; -0.52 8.49 15.08; -2.50 7.51 6.22; -1.50 5.51 6.00; -1.50 5.51 8.35; -3.51 4.51 8.27; -2.50 7.51 10.54; -1.50 5.51 10.55; -1.54 5.44 12.78; -2.50 7.51 12.76; -2.50 7.51 14.83; -1.56 5.50 15.05"}, "run_times": ["structure search with the learned potential PET-MAD and D3 (170 atoms): 646 s on 16 vCPUs (AMD EPYC).", "r²SCAN+rVV10 relaxation of the stack in our DFT code (170 atoms): 502 s on 16 vCPUs (AMD EPYC).", "r²SCAN+rVV10 gating of the stack with frozen ions in our DFT code (170 atoms): 988 s on 16 vCPUs (AMD EPYC).", "r²SCAN+rVV10 gating of the stack with relaxed ions in our DFT code (170 atoms): 1,700 s on 32 vCPUs (AMD EPYC).", "r²SCAN+rVV10 dielectric response of the bulk crystal in our DFT code (12 atoms): 71 s on 16 vCPUs (AMD EPYC)."]}